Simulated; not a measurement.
{"series": "Capture at the levels of As_C–N_C in diamond", "what_changes": "the charge", "about": "These values are gathered from the members' own records, and the series may have further members that aren't given here. A pair of members is compared in the methods that have both. The methods disagree on it if two put it in opposite orders, each by more than any stated margin, and it's otherwise too close to tell if one is within that margin. Signs are counted likewise. A percentage is null where the mean size is within the margin. Agreement between methods doesn't show that they're right.", "quantities": [{"quantity": "the level above the valence band, in eV", "methods_and_checks": ["DFT, in supercells of 120 to 224 sites, with the screened hybrid HSE06, r²SCAN with 1/ε∞ of exact exchange (DD-r²SCAN), the middle-range hybrid HISS and plain r²SCAN. Each has its own band edges and its own curves, along the line between the two charges' minima. A small v is a vacancy. HSE06's levels passed their lab check, missing 55 measured ones, mostly in Si, Ge and GaN, by 0.13 eV on average (10% of the gap), while HISS's and r²SCAN's failed it. HSE06's differences within a host missed by 0.14 eV, nearly their own mean size, its only three in oxides were about 0.4 eV too shallow, and no gate oxide or silicon nitride was checked."], "members": [{"member": "(+2/+1)", "note": "Its own record has further notes.", "HSE06": 2.32, "DD-r²SCAN": 2.29, "HISS": 2.58, "r²SCAN": 1.7}, {"member": "(+1/0)", "note": "Its own record has further notes.", "HSE06": 2.95, "DD-r²SCAN": 3.19, "HISS": 3.47, "r²SCAN": 2.48}], "agreement": {"margin": 0.03, "all methods": {"on_each_member's_sign": {"disagree": 0}, "on_each_pair's_order": {"disagree": 0}}, "DD-r²SCAN against HSE06": {"on_each_member's_sign": {"disagree": 0}, "on_each_pair's_order": {"disagree": 0}, "mean_difference": 0.105, "mean_absolute_difference_as_percent_of_the_mean_size": 5.1, "mean_absolute_difference_in_changes_between_members_as_percent_of_their_mean_size": 42.9}, "HISS against HSE06": {"on_each_member's_sign": {"disagree": 0}, "on_each_pair's_order": {"disagree": 0}, "mean_difference": 0.39, "mean_absolute_difference_as_percent_of_the_mean_size": 14.8, "mean_absolute_difference_in_changes_between_members_as_percent_of_their_mean_size": 41.3}, "r²SCAN against HSE06": {"on_each_member's_sign": {"disagree": 0}, "on_each_pair's_order": {"disagree": 0}, "mean_difference": -0.545, "mean_absolute_difference_as_percent_of_the_mean_size": 20.7, "mean_absolute_difference_in_changes_between_members_as_percent_of_their_mean_size": 23.8}}}, {"quantity": "the mean of the two charges' relaxation energies, in eV", "methods_and_checks": ["DFT, in supercells of 120 to 224 sites, with the screened hybrid HSE06, r²SCAN with 1/ε∞ of exact exchange (DD-r²SCAN), the middle-range hybrid HISS and plain r²SCAN. Each has its own band edges and its own curves, along the line between the two charges' minima. A small v is a vacancy. These missed their lab check: 20 in HSE06, mostly in GaN, were too large by 0.17 eV on average (53% of their mean), as an offset and not a factor, though changes within a host were good to 28%."], "members": [{"member": "(+2/+1)", "note": "Its own record has further notes.", "HSE06": 1.19, "DD-r²SCAN": 1.27, "HISS": 1.43, "r²SCAN": 1.1}, {"member": "(+1/0)", "note": "Its own record has further notes.", "HSE06": 1.1, "DD-r²SCAN": 1.13, "HISS": 1.19, "r²SCAN": 1.02}], "agreement": {"margin": 0.03, "all methods": {"on_each_member's_sign": {"disagree": 0}, "on_each_pair's_order": {"disagree": 0}}, "DD-r²SCAN against HSE06": {"on_each_member's_sign": {"disagree": 0}, "on_each_pair's_order": {"disagree": 0}, "mean_difference": 0.055, "mean_absolute_difference_as_percent_of_the_mean_size": 4.8, "mean_absolute_difference_in_changes_between_members_as_percent_of_their_mean_size": 55.6}, "HISS against HSE06": {"on_each_member's_sign": {"disagree": 0}, "on_each_pair's_order": {"disagree": 0}, "mean_difference": 0.165, "mean_absolute_difference_as_percent_of_the_mean_size": 14.4, "mean_absolute_difference_in_changes_between_members_as_percent_of_their_mean_size": 166.7}, "r²SCAN against HSE06": {"on_each_member's_sign": {"disagree": 0}, "on_each_pair's_order": {"disagree": 0}, "mean_difference": -0.085, "mean_absolute_difference_as_percent_of_the_mean_size": 7.4, "mean_absolute_difference_in_changes_between_members_as_percent_of_their_mean_size": 11.1}}}, {"quantity": "the classical barrier to capturing a hole, in eV, where the level is in the gap and the curves give one under 2.5", "methods_and_checks": ["DFT, in supercells of 120 to 224 sites, with the screened hybrid HSE06, r²SCAN with 1/ε∞ of exact exchange (DD-r²SCAN), the middle-range hybrid HISS and plain r²SCAN. Each has its own band edges and its own curves, along the line between the two charges' minima. A small v is a vacancy. These missed their lab check: half of 16 in HSE06 were 0.12 to 2.3 eV where the measured activation energy is under 0.09, so a high one doesn't show that the real capture is slow."], "members": [{"member": "(+2/+1)", "note": "Its own record has further notes."}, {"member": "(+1/0)", "note": "Its own record has further notes. HSE06's is 0.7 to 1.9, by where the extension begins. HISS's rests on an extended curve. In HSE06 the range of the hole's barrier includes an extension from a point at which two orbitals seem to mix, which tends to be too high."}]}]}